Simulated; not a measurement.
{"material": "amorphous Sc₀.₆Si₀.₄O₁.₀₃N₀.₄₄ on GaN", "family": "amorphous insulators on GaN and silicon carbide", "design": {"channel": "GaN", "host": "Sc", "guest": "Si", "share": 0.4, "nitrogen": 0.3}, "what": "one cell of amorphous Sc₀.₆Si₀.₄O₁.₀₃N₀.₄₄", "formula": "Sc27N19O48Si18", "method": "Quenched from the melt with the learned potential PET-MAD, which also gave the vibrations, and relaxed with its cell in r²SCAN (our DFT code). The gap with vibrations is from one snapshot, so its difference from the gap at rest is noisy. A gap is at Γ. It passes over one filled level for every 20 anions, and up to as many empty ones that are spread over fewer than ten atoms. The optical permittivity is from r²SCAN in VASP.", "check_against_measurements": {"summary": "Barriers for holes were compared with 18 photoemission values from three groups, mostly of simple oxides on GaN. A change of insulator within one group's values was 0.63 eV off, against 1.03 eV for predicting no change, but among the metal oxides alone it was hardly better than predicting no change. Barriers for electrons failed the same check (1.6 eV off, no better than no change), and oxynitrides, the interface's own dipole and the other properties are unchecked.", "properties": {"barrier for holes": {"bar": "missed, with an error in a change of 0.63 eV, where 0.5 was allowed and predicting no change gives 1.03", "least_change_taken_as_resolved": "0.65 eV"}}, "failed": {"barrier for electrons": "an error in a change of 1.63 eV, against a bar of 0.50 and 1.60 for predicting no change"}}, "known_limit": "Against 12 measured cases on GaN and SiC, ten of this method's conduction edges were within about 0.8 eV, as often high as low. MgO's was about 3 eV too low, and that of an oxide of Al and Ti 1.5 eV too high. So a change in the barrier for electrons between insulators was no better than predicting none.", "caveats": ["By our own rule, a cell is partly crystallised if its cations' strongest Bragg peak is over half a perfect crystal's. Glassy ones have 0.15 to 0.4 of it, and some lie between.", "The hybrid's gaps of these glasses can miss those of real films by about 2 eV either way. Silica's is 9.9 eV against a measured 8.9 (Afanas'ev and Stesmans, 2000), and MgO's barriers on GaN are 2.3 eV for holes and 0.1 for electrons, against a measured 1.2 and 2.8 (Supardan and colleagues, 2019)."], "quench_ps": 13.8, "partly_crystallised": false, "density_g_cm3": 3.352, "optical_permittivity_zz": 4.091, "gap_ev": {"r2scan": 3.473, "hse06": 4.523, "dielectric_dependent_pbe0": 5.234, "dielectric_dependent_pbe0_with_vibrations": 5.072}, "cations": {"Sc": {"anions_around": 5.963, "median_bond_angstrom": 2.165}, "Si": {"anions_around": 4.111, "median_bond_angstrom": 1.676}}, "largest_force_left_ev_angstrom": 0.025, "structure_from_learned_potential": {"lattice_angstrom": [[11.135, 0.0, 0.0], [0.0, 11.135, 0.0], [0.0, 0.0, 11.135]], "sites_fractional": [["Sc", 0.9279, 0.0322, 0.6707], ["N", 0.8886, 0.6406, 0.6403], ["Si", 0.3795, 0.9097, 0.0063], ["O", 0.9121, 0.8548, 0.2043], ["Si", 0.9225, 0.3693, 0.2814], ["Sc", 0.8438, 0.5758, 0.4711], ["Sc", 0.8988, 0.9149, 0.3829], ["N", 0.7839, 0.8202, 0.9832], ["O", 0.3677, 0.1666, 0.4984], ["N", 0.4024, 0.6524, 0.4097], ["O", 0.7331, 0.9856, 0.1571], ["Sc", 0.3253, 0.1745, 0.0858], ["Si", 0.7106, 0.1868, 0.8522], ["O", 0.0813, 0.6364, 0.8401], ["O", 0.4314, 0.0523, 0.9909], ["N", 0.1876, 0.8382, 0.7371], ["O", 0.5239, 0.8794, 0.0709], ["Si", 0.7915, 0.6663, 0.9866], ["O", 0.0167, 0.9453, 0.5282], ["Sc", 0.4865, 0.3042, 0.5312], ["O", 0.1536, 0.2778, 0.6647], ["O", 0.4906, 0.9487, 0.7583], ["Sc", 0.8383, 0.4722, 0.7554], ["Sc", 0.7161, 0.3589, 0.0457], ["N", 0.2323, 0.4591, 0.8612], ["O", 0.6578, 0.6117, 0.3925], ["O", 0.7876, 0.0793, 0.7793], ["O", 0.258, 0.9373, 0.4582], ["O", 0.7408, 0.332, 0.8432], ["O", 0.424, 0.4856, 0.5966], ["Sc", 0.1036, 0.9232, 0.1533], ["Si", 0.1982, 0.5171, 0.1401], ["O", 0.5871, 0.1629, 0.7715], ["O", 0.4057, 0.2885, 0.9272], ["O", 0.9118, 0.8517, 0.7495], ["Sc", 0.3023, 0.7307, 0.2557], ["Sc", 0.9399, 0.9294, 0.9247], ["O", 0.6889, 0.7648, 0.2012], ["Si", 0.7022, 0.0978, 0.4037], ["N", 0.9842, 0.4065, 0.8391], ["N", 0.6396, 0.4012, 0.2152], ["N", 0.4799, 0.8643, 0.3056], ["Si", 0.8167, 0.7421, 0.7233], ["Sc", 0.5066, 0.5299, 0.3186], ["O", 0.2535, 0.6437, 0.0898], ["N", 0.2774, 0.0656, 0.709], ["Sc", 0.2645, 0.3166, 0.3031], ["Sc", 0.2673, 0.4295, 0.6774], ["Sc", 0.9916, 0.6732, 0.2466], ["Si", 0.3702, 0.6209, 0.5537], ["O", 0.8633, 0.3126, 0.4102], ["Sc", 0.071, 0.2425, 0.8275], ["N", 0.5871, 0.1308, 0.3045], ["O", 0.0583, 0.3126, 0.3058], ["Si", 0.7854, 0.8542, 0.13], ["Sc", 0.5424, 0.7751, 0.4587], ["Sc", 0.6268, 0.0109, 0.6496], ["O", 0.1484, 0.1379, 0.5038], ["Sc", 0.5848, 0.07, 0.1041], ["O", 0.0221, 0.4833, 0.4944], ["N", 0.7114, 0.17, 0.0054], ["O", 0.487, 0.6563, 0.1809], ["O", 0.079, 0.504, 0.0491], ["O", 0.3887, 0.7897, 0.9185], ["N", 0.2809, 0.3874, 0.1171], ["N", 0.6702, 0.1976, 0.523], ["O", 0.8678, 0.3097, 0.1569], ["O", 0.2448, 0.9652, 0.929], ["N", 0.1756, 0.5444, 0.293], ["O", 0.4989, 0.9569, 0.526], ["N", 0.2129, 0.6018, 0.5676], ["O", 0.2939, 0.1414, 0.2547], ["O", 0.8322, 0.0958, 0.333], ["O", 0.0633, 0.0083, 0.3183], ["Sc", 0.4161, 0.0285, 0.3721], ["N", 0.8907, 0.5149, 0.2934], ["Si", 0.0859, 0.5003, 0.8992], ["Si", 0.1576, 0.5175, 0.4452], ["Si", 0.1284, 0.0025, 0.4469], ["O", 0.9094, 0.2141, 0.6048], ["O", 0.7936, 0.6419, 0.8396], ["Si", 0.5487, 0.2829, 0.2584], ["Si", 0.5404, 0.7917, 0.1896], ["O", 0.4917, 0.2299, 0.1321], ["O", 0.7334, 0.969, 0.4828], ["O", 0.1331, 0.786, 0.2662], ["O", 0.6866, 0.8072, 0.6958], ["O", 0.0611, 0.8269, 0.0019], ["O", 0.7729, 0.4172, 0.5926], ["O", 0.193, 0.2358, 0.9584], ["Sc", 0.5224, 0.7793, 0.7877], ["Sc", 0.8541, 0.1264, 0.146], ["O", 0.2945, 0.8879, 0.1259], ["N", 0.4374, 0.7327, 0.634], ["Si", 0.1806, 0.9802, 0.7944], ["N", 0.045, 0.0531, 0.8033], ["Sc", 0.4186, 0.1423, 0.8187], ["O", 0.8822, 0.6425, 0.0981], ["Sc", 0.0439, 0.2966, 0.4942], ["Sc", 0.0735, 0.7088, 0.6694], ["Si", 0.284, 0.3599, 0.9619], ["Sc", 0.3446, 0.9006, 0.626], ["N", 0.4496, 0.3516, 0.3557], ["O", 0.3707, 0.274, 0.6796], ["O", 0.6997, 0.5543, 0.0224], ["O", 0.9808, 0.0452, 0.0615], ["Sc", 0.2024, 0.751, 0.9264], ["Si", 0.7941, 0.2836, 0.5389], ["O", 0.9069, 0.7337, 0.3999], ["Si", 0.2639, 0.1789, 0.6083], ["Sc", 0.7351, 0.5686, 0.2145], ["O", 0.2214, 0.383, 0.4728]]}, "structure_after_r2scan": {"lattice_angstrom": [[11.199, 0.224, -0.284], [0.224, 11.075, 0.081], [-0.284, 0.081, 11.01]], "sites_fractional": [["Sc", 0.9192, 0.0338, 0.6572], ["N", 0.8879, 0.6417, 0.6372], ["Si", 0.3738, 0.9082, 0.0114], ["O", 0.9144, 0.8509, 0.1959], ["Si", 0.9196, 0.3704, 0.276], ["Sc", 0.8474, 0.5779, 0.4674], ["Sc", 0.9055, 0.9123, 0.3781], ["N", 0.7674, 0.8228, 0.9742], ["O", 0.3701, 0.1628, 0.5031], ["N", 0.4086, 0.6503, 0.4182], ["O", 0.7346, 0.9865, 0.1552], ["Sc", 0.3203, 0.1781, 0.0903], ["Si", 0.7087, 0.187, 0.8496], ["O", 0.0758, 0.6444, 0.8294], ["O", 0.4201, 0.0526, 0.9948], ["N", 0.188, 0.8364, 0.7322], ["O", 0.52, 0.8804, 0.0809], ["Si", 0.7815, 0.668, 0.9793], ["O", 0.0246, 0.9461, 0.5262], ["Sc", 0.488, 0.2987, 0.5428], ["O", 0.1542, 0.2777, 0.6634], ["O", 0.4968, 0.9443, 0.7725], ["Sc", 0.8332, 0.4732, 0.7539], ["Sc", 0.6943, 0.3593, 0.0442], ["N", 0.2318, 0.4697, 0.8596], ["O", 0.6642, 0.6157, 0.3998], ["O", 0.7907, 0.0759, 0.7878], ["O", 0.2622, 0.9345, 0.4587], ["O", 0.7408, 0.3303, 0.8362], ["O", 0.4269, 0.4791, 0.606], ["Sc", 0.1008, 0.9198, 0.1468], ["Si", 0.2021, 0.5185, 0.138], ["O", 0.5859, 0.1628, 0.7628], ["O", 0.4102, 0.2941, 0.9259], ["O", 0.9025, 0.8552, 0.7401], ["Sc", 0.306, 0.732, 0.2586], ["Sc", 0.9298, 0.9375, 0.9143], ["O", 0.6961, 0.7676, 0.2048], ["Si", 0.7075, 0.1, 0.4113], ["N", 0.9869, 0.4118, 0.8336], ["N", 0.6335, 0.3989, 0.2176], ["N", 0.4878, 0.8588, 0.3182], ["Si", 0.814, 0.7429, 0.7159], ["Sc", 0.5149, 0.5269, 0.3312], ["O", 0.2642, 0.6414, 0.0941], ["N", 0.2784, 0.0624, 0.7132], ["Sc", 0.2654, 0.318, 0.3084], ["Sc", 0.2677, 0.4291, 0.6787], ["Sc", 0.9915, 0.669, 0.241], ["Si", 0.3734, 0.6181, 0.5617], ["O", 0.867, 0.3141, 0.407], ["Sc", 0.0645, 0.2414, 0.8166], ["N", 0.5868, 0.1243, 0.3092], ["O", 0.056, 0.3118, 0.3042], ["Si", 0.7829, 0.8532, 0.1236], ["Sc", 0.5487, 0.7664, 0.4767], ["Sc", 0.6281, 0.997, 0.6617], ["O", 0.1507, 0.1385, 0.4988], ["Sc", 0.5798, 0.0703, 0.107], ["O", 0.0278, 0.4876, 0.4924], ["N", 0.6981, 0.1733, 0.0041], ["O", 0.504, 0.6529, 0.1891], ["O", 0.081, 0.5202, 0.0431], ["O", 0.3895, 0.7873, 0.9244], ["N", 0.2769, 0.3822, 0.1149], ["N", 0.6759, 0.2095, 0.5188], ["O", 0.8591, 0.312, 0.1514], ["O", 0.2382, 0.9568, 0.931], ["N", 0.1778, 0.5369, 0.2915], ["O", 0.5031, 0.9509, 0.5363], ["N", 0.2169, 0.6033, 0.5656], ["O", 0.2965, 0.1412, 0.2591], ["O", 0.8314, 0.0943, 0.3359], ["O", 0.0621, 0.0059, 0.3126], ["Sc", 0.4196, 0.0264, 0.3761], ["N", 0.8855, 0.517, 0.2878], ["Si", 0.0852, 0.5084, 0.8921], ["Si", 0.1608, 0.5178, 0.4447], ["Si", 0.1313, 0.0024, 0.4442], ["O", 0.9144, 0.2215, 0.6102], ["O", 0.7899, 0.6431, 0.8329], ["Si", 0.5473, 0.2803, 0.2648], ["Si", 0.5467, 0.791, 0.2009], ["O", 0.4861, 0.2301, 0.1366], ["O", 0.7504, 0.9778, 0.502], ["O", 0.1345, 0.7795, 0.2605], ["O", 0.6791, 0.8042, 0.6854], ["O", 0.0573, 0.8285, 0.9921], ["O", 0.7763, 0.4265, 0.584], ["O", 0.1988, 0.2378, 0.9439], ["Sc", 0.5282, 0.7734, 0.8074], ["Sc", 0.8501, 0.1274, 0.147], ["O", 0.2947, 0.8878, 0.1332], ["N", 0.4399, 0.7249, 0.6499], ["Si", 0.1784, 0.9786, 0.7905], ["N", 0.0415, 0.0513, 0.7951], ["Sc", 0.422, 0.1423, 0.8223], ["O", 0.8746, 0.6412, 0.0924], ["Sc", 0.0452, 0.3, 0.4941], ["Sc", 0.0704, 0.7146, 0.6562], ["Si", 0.2857, 0.3622, 0.957], ["Sc", 0.3478, 0.8963, 0.6328], ["N", 0.4519, 0.3499, 0.3625], ["O", 0.3682, 0.2702, 0.6831], ["O", 0.6881, 0.5598, 0.0121], ["O", 0.9708, 0.0471, 0.0556], ["Sc", 0.2013, 0.7497, 0.921], ["Si", 0.7975, 0.2916, 0.5345], ["O", 0.9234, 0.7327, 0.4003], ["Si", 0.2653, 0.1773, 0.6083], ["Sc", 0.7252, 0.5708, 0.2074], ["O", 0.2245, 0.3801, 0.4776]]}, "run_times": ["r²SCAN and HSE06 on the channel's crystal in our DFT code (4 atoms): 11 s on 16 vCPUs (Intel Xeon).", "melt, quench and vibrations of the glass with PET-MAD, 6 runs (112 atoms): 1,580 to 2,376 s each on 4 vCPUs (AMD EPYC, Intel Xeon).", "r²SCAN relaxation of the glass in our DFT code, 6 runs (112 atoms): 109 to 357 s each on 16 vCPUs (AMD EPYC, Intel Xeon).", "levels of the glass in our DFT code, once with HSE06 and twice with dielectric-dependent PBE0, 6 runs (112 atoms): 243 to 431 s each on 16 vCPUs (AMD EPYC, Intel Xeon).", "melt and quench of the insulator on the channel with PET-MAD, 10 runs (300 atoms): 1,520 to 2,464 s each on 16 vCPUs (AMD EPYC).", "r²SCAN relaxation of the stack in our DFT code, 10 runs (390 atoms): 380 to 818 s each on 16 vCPUs (AMD EPYC, Intel Xeon)."]}